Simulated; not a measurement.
{"fragment": "cyclo[CCHCHCHCH]", "formula": "C5H4", "face": "TiN(100)", "about": "Part of a network of reactions for the thermal atomic layer deposition of TiN on itself. The slab was cut from the crystal at rev-vdW-DF2's lattice (a = 4.230 Å), and is 6.4 Å thick, with its lowest 50% of atoms held and N and Ti outermost. In rev-vdW-DF2 it had the lowest surface energy of 6 endings with the film's own formula, of 6 low-index faces that aren't polar, each in its smallest cell. In rev-vdW-DF2's tests of this slab with Cl, CO and an adatom, a finer k-mesh than the energies' moved an energy of adsorption by up to 0.03 eV (1.4%), a wider cell (where the site was the same) by 0.010 eV (0.5%), and more held layers by 0.12 eV (6.2%), where the percentages are of those energies' mean size. Its low work function can bring the program's warning of density in the vacuum, but 7.5 Å more vacuum moved the energies of NH₃, NH₂ and Br by under 0.001 eV (0.1% of their binding). Vibrations are taken on a rigid slab, so by the reduced mass the stretch of a bond to one of its N, other than H's, can be a quarter or more too low.", "method": "Plane-wave PAW DFT. rev-vdW-DF2 made the structures and vibrations, from starts that learned potentials proposed, and r²SCAN+rVV10, optB88-vdW and RPBE are single points on those structures. optB88-vdW is close kin to rev-vdW-DF2, so their agreement shows little, and RPBE has no dispersion, so it binds large fragments too weakly. A star marks what is adsorbed. Each fragment is alone in its cell on a clean face, where a film that grows is crowded and rough. Energies are electronic, with no zero-point energy unless they say so. The slab is Ti48N48, with its lowest 48 atoms held, in a cell of 1.07 nm² by 22.5 Å, with a dipole correction. Its k-mesh is 2×2 shifted for structures and 3×3 for energies, which are extrapolated from a Gaussian smearing of 0.2 eV. Each energy had a search for lower electronic states. rev-vdW-DF2's also tested for a magnet, and the other methods have spin only where it found one. Free molecules and solids were relaxed in rev-vdW-DF2 too, in cells and meshes of their own, and each method has one cutoff for them and the slab. Atoms count as bonded within 1.22 times the sum of their covalent radii plus 0.1 Å, and hollows of different stacking aren't told apart. Wavenumbers are with the slab held still, so by the reduced mass the stretch of a bond to one of its atoms is too low, by up to about half where that atom is much the lighter.", "search": "The learned potential PET-MAD relaxed 112 starts, which were made by docking it at random sites. It then tried 96 changes to the lowest. Another learned potential relaxed 144 more starts. DFT relaxed 5 of the proposed structures.", "known_errors": ["Against 9 binding energies of H, O and small molecules on Ru, Rh and Ir, derived from measurements, the mean absolute error was 0.33 eV (29% of the mean size) in rev-vdW-DF2, 0.49 (43%) in r²SCAN+rVV10, 0.33 (29%) in optB88-vdW and 0.29 (25%) in RPBE. In rev-vdW-DF2, all of them were too strong. RPBE's error is mostly that of NH₃ and two alkanes, which it binds too weakly or not at all. In rev-vdW-DF2, 7 differences between them of over 0.2 eV (0.61 on average) were 25% off, and 100% had the right sign. So rev-vdW-DF2 missed our pass mark (0.2 eV and 25%, with differences under 50% off and 85% right in sign). Trends between faces are barely tested. No measured case had a halogen, a precursor or a large ligand, or was on Mo or a compound.", "A random 75 early fragments were searched again, about three times as hard and from another seed. In rev-vdW-DF2 that found a state over 0.1 eV lower (3% of a mean formation energy) in 6 of them, by at most 0.8 eV. The larger ones among them had had about 50 to 65 starts on PET-MAD, where later ones have 112."], "formation_energy_eV": {"reaction": "5 CH4(g) → cyclo[CCHCHCHCH]* + 8 H2(g)", "rev-vdW-DF2": 6.19, "r²SCAN+rVV10": 6.68, "optB88-vdW": 6.02, "RPBE": 7.73, "range": "1.71 eV, 26% of their mean size (0.66 eV without RPBE)", "signs": "agree"}, "in_rev-vdW-DF2": {"bonded": "C to 1 Ti (×3)", "bonds_to_the_slab_Å": {"C1–Ti(s)": [2.14], "C2–Ti(s)": [2.56], "C8–Ti(s)": [2.56]}, "own_bonds_Å": {"C1–C2": 1.44, "C2–H3": 1.1, "C2–C4": 1.43, "C4–H5": 1.09, "C4–C6": 1.41, "C6–H7": 1.09, "C1–C8": 1.44, "C6–C8": 1.43, "C8–H9": 1.1}, "bader_charge_e": -0.98, "bader_charges_e": {"C1": -0.39, "C2": -0.2, "H3": -0.0, "C4": -0.12, "H5": 0.02, "C6": -0.11, "H7": 0.02, "C8": -0.2, "H9": -0.0}, "work_function_eV": {"clean": 3.17, "with_it": 3.96}, "d_band_centre_of_the_bonded_atoms_when_clean_eV": 0.79, "largest_move_of_a_slab_atom_Å": 0.25, "wavenumbers_cm-1": "84 103 129 172 245 337 582 632 659 729 755 815 818 839 988 994 1029 1098 1119 1250 1285 1359 1392 3028 3031 3086 3104", "poses_and_their_eV_above_it_on_the_structures_mesh": [["C to 1 N and 2 Ti; C to 1 Ti (×2)", -0.02], ["C to 1 Ti (×3)", 0.0], ["C to 2 Ti; C to 1 Ti (×4)", 0.14]], "structure_Å": "C1 0.00 0.00 2.03; C2 1.06 -0.94 2.29; H3 0.92 -2.03 2.36; C4 2.26 -0.25 2.63; H5 3.20 -0.71 2.95; C6 1.97 1.13 2.63; H7 2.66 1.92 2.94; C8 0.60 1.29 2.28; H9 0.04 2.23 2.36; Ti(s) -0.90 -0.18 0.10; Ti(s) 1.61 -1.79 -0.07; Ti(s) 0.80 2.27 -0.07"}, "run_times": ["a search for a fragment's poses with the learned potential PET-MAD (105 atoms): 627 s on 16 vCPUs (AMD EPYC).", "relaxations with a learned potential, and not DFT (105 atoms): 18 s on one shared H100.", "rev-vdW-DF2 relaxation of a slab, 6 runs (96 to 105 atoms): 72 to 140 s each on 16 vCPUs (AMD EPYC, Intel Xeon).", "rev-vdW-DF2 single point on a slab, with a search for lower electronic states, 4 runs (96 to 105 atoms): 50 to 631 s each on 16 vCPUs (AMD EPYC, Intel Xeon).", "r²SCAN+rVV10 single point on a slab, with a search for lower electronic states, 2 runs (96 to 105 atoms): 131 to 187 s each on 16 vCPUs (AMD EPYC, Intel Xeon).", "optB88-vdW single point on a slab, with a search for lower electronic states, 2 runs (96 to 105 atoms): 69 to 105 s each on 16 vCPUs (AMD EPYC, Intel Xeon).", "RPBE single point on a slab, with a search for lower electronic states, 2 runs (96 to 105 atoms): 47 s each on 16 vCPUs (Intel Xeon).", "rev-vdW-DF2 force constants of an adsorbate by finite differences in the DFT code, 2 runs (105 atoms): 313 to 554 s each on 16 vCPUs (AMD EPYC, Intel Xeon)."]}